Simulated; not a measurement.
{"step": "RuH* → Ru* + H*", "face": "Ru(0001)", "about": "Part of a network of reactions for the thermal atomic layer deposition of Ru on itself. The slab was cut from the crystal at rev-vdW-DF2's lattice (a = 2.711, c = 4.276 Å), and is 6.4 Å thick, with its lowest 50% of atoms held. In rev-vdW-DF2's tests of this slab with Cl, CO and an adatom, a finer k-mesh than the energies' moved an energy of adsorption by up to 0.01 eV (0.5%), a wider cell (where the site was the same) by 0.01 eV (0.6%), and more held layers by 0.07 eV (3.3%), where the percentages are of those energies' mean size.", "method": "Plane-wave PAW DFT in our DFT code. rev-vdW-DF2 made the structures and vibrations, from starts that learned potentials proposed, and r²SCAN+rVV10, optB88-vdW and RPBE are single points on those structures. optB88-vdW is close kin to rev-vdW-DF2, so their agreement shows little, and RPBE has no dispersion, so it binds large fragments too weakly. A star marks what is adsorbed. Each fragment is alone in its cell on a clean face, where a film that grows is crowded and rough. Energies are electronic, with no zero-point energy unless they say so. The slab is Ru64, with its lowest 32 atoms held, in a cell of 1.02 nm² by 22.5 Å, with a dipole correction. Its k-mesh is 2×2 shifted for structures and 3×3 shifted for energies, which are extrapolated from a Gaussian smearing of 0.2 eV. Each energy had a search for lower electronic states. rev-vdW-DF2's also tested for a magnet, and the other methods have spin only where it found one. Wavenumbers are with the slab held still, so by the reduced mass the stretch of a bond to one of its atoms is too low, by up to about half where that atom is much the lighter. Reactants and products are each at their lowest found, and apart, from runs that aren't among those timed here. Atoms count as bonded within 1.22 times the sum of their covalent radii plus 0.1 Å, and hollows of different stacking aren't told apart.", "search": "The learned potential PET-MAD began 18 scans and 40 guesses with the bonds half made, and refined the lowest, which it also tried at 24 other places. Another learned potential climbed from 32 copies of the lowest tops. DFT tried 2 of the lowest paths, and a lower one may exist. Moves between sites and conformers are taken to be faster than the step. One calculator jumped between all these structures, which is the likely cause of any warning on its trajectory's energy.", "known_errors": ["Against 15 barriers of small molecules on Ru, Rh, Ir and NiAl, derived from measurements (three are those of functionals that match molecular beams, one of them RPBE), the mean absolute error was 0.41 eV (46% of the mean size) in rev-vdW-DF2, 0.50 (55%) in r²SCAN+rVV10, 0.35 (39%) in optB88-vdW and 0.16 (18%) in RPBE. On average rev-vdW-DF2 put the 7 from the gas 0.56 eV (77%) too low, the 5 splittings on the surface 0.29 eV (31%) too low and the 3 recombinations 0.28 eV (22%) too high. In rev-vdW-DF2, 29 differences between them of over 0.2 eV (0.87 on average) were 58% off, and 86% had the right sign. So rev-vdW-DF2 missed our pass mark (0.2 eV and 25%, with differences under 50% off and 85% right in sign). RPBE met it. Trends between faces are barely tested. No measured case had a halogen, a precursor or a large ligand, or was on Mo or a silicide.", "In all 26 whole reactions that were checked against tabulated enthalpies (of metal halides, carbonyls and RuO₄), all four methods put the way from the gaseous precursor to the film too far uphill, by a mean 1.6 to 1.9 eV a molecule (47% to 57% of the mean size). Their spread doesn't show this error, and how it's shared among the steps is unknown.", "A random 162 steps were searched again on PET-MAD alone, about three times as hard and from another seed. In rev-vdW-DF2 its top was over 0.1 eV lower (about 14% of a typical barrier) in 24, and that much higher in 11. Only 10 of the lower ones were converged saddles that lead to the products, and those were at most 0.5 eV lower.", "As a test of the program alone, VASP made r²SCAN+rVV10 single points on the same structures for 1099 steps of smaller fragments without spin. Its barriers differed from our DFT code's by a mean 0.004 eV (0.6% of their mean size), and by at most 0.03."], "outcome": "The top is a saddle that was converged on DFT's forces, with a negative curvature along its mode. DFT relaxations from its two sides gave the structures before and after it. Those could stop at 0.05 eV/Å, so either may be a shelf and no true minimum.", "top_above_the_reactants_eV": {"rev-vdW-DF2": 0.14, "r²SCAN+rVV10": 0.16, "optB88-vdW": 0.16, "RPBE": 0.16, "range": "0.02 eV, 13% of their mean size (0.02 eV without RPBE)"}, "reaction_energy_eV": {"rev-vdW-DF2": -0.24, "r²SCAN+rVV10": -0.24, "optB88-vdW": -0.22, "RPBE": -0.21, "range": "0.03 eV, 13% of their mean size (0.02 eV without RPBE)", "signs": "agree"}, "rates": {"about": "By transition-state theory, at kT/h over the highest in free energy of the top and the two sides, with no tunnelling, diffusion or count of equivalent paths. Where two fragments meet, a constant is per site, and is to be multiplied by both coverages. The adsorbate's atoms vibrate harmonically on a rigid slab, with imaginary modes and those under 50 cm⁻¹ raised to that, which understates the entropy of what is loosely bound.", "°C": [200, 300, 400], "forward": {"rev-vdW-DF2_zero_point_change_to_the_top_eV": -0.05, "rev-vdW-DF2_prefactor_over_the_top_at_300_°C_per_s": "8.8e+12", "log10_rate_constant_per_s": {"rev-vdW-DF2": [12.0, 12.2, 12.4], "r²SCAN+rVV10": [11.7, 12.0, 12.2], "optB88-vdW": [11.8, 12.0, 12.2], "RPBE": [11.7, 12.0, 12.2], "range": [0.3, 0.2, 0.2], "range_without_RPBE": [0.3, 0.2, 0.2]}}, "backward": {"rev-vdW-DF2_zero_point_change_to_the_top_eV": -0.05, "rev-vdW-DF2_prefactor_over_the_top_at_300_°C_per_s": "1.2e+13", "log10_rate_constant_per_s": {"rev-vdW-DF2": [9.5, 10.2, 10.7], "r²SCAN+rVV10": [9.3, 10.0, 10.5], "optB88-vdW": [9.6, 10.2, 10.7], "RPBE": [9.6, 10.3, 10.7], "range": [0.3, 0.3, 0.2], "range_without_RPBE": [0.3, 0.2, 0.2]}}}, "in_rev-vdW-DF2": {"apart": {"RuH*": "Ru to 3 Ru; H to 1 Ru", "Ru*": "Ru to 3 Ru", "H*": "H to 3 Ru"}, "along_the_path": {"before": {"eV_against_the_top_on_the_structures_mesh": -0.14, "parting_Ru1–H2_Å": 1.75, "bonded": "Ru to 3 Ru; H to 1 Ru"}, "top": {"eV_against_the_top_on_the_structures_mesh": 0.0, "parting_Ru1–H2_Å": 1.91, "bonded": "Ru to 3 Ru; H to 1 Ru"}, "after": {"eV_against_the_top_on_the_structures_mesh": -0.14, "parting_Ru1–H2_Å": 2.94, "bonded": "Ru to 3 Ru; H to 3 Ru"}}, "at_the_top": {"bonds_to_the_slab_Å": {"Ru1–Ru(s)": [2.35, 2.38, 2.48], "H2–Ru(s)": [1.81]}, "own_bonds_Å": {"Ru1–H2": 1.91}, "bader_charge_e": -0.18, "bader_charges_e": {"Ru1": 0.03, "H2": -0.22}, "work_function_eV": {"clean": 5.3, "with_it": 4.9}, "d_band_centre_of_the_bonded_atoms_when_clean_eV": -1.46, "largest_move_of_a_slab_atom_Å": 0.18, "wavenumbers_cm-1": "307i 108 118 198 579 1233", "structure_Å": "Ru1 0.00 0.00 1.75; H2 -1.05 1.57 1.48; Ru(s) -1.43 -0.77 0.05; Ru(s) 1.52 -0.72 0.06; Ru(s) 0.07 1.83 0.07"}}, "run_times": ["a search for a fragment's poses with the learned potential PET-MAD (66 atoms): 146 s on 16 vCPUs (AMD EPYC).", "a search for a step's saddles with the learned potential PET-MAD (66 atoms): 533 s on 16 vCPUs (Intel Xeon).", "rev-vdW-DF2 search for a saddle and its ends in our DFT code, with the learned potential PET-MAD choosing the steps (66 atoms): 613 s on 16 vCPUs (AMD EPYC).", "rev-vdW-DF2 relaxation of a slab in our DFT code (64 atoms): 29 s on 16 vCPUs (AMD EPYC).", "rev-vdW-DF2 single point on a slab in our DFT code, with a search for lower electronic states, 3 runs (64 to 66 atoms): 16 to 310 s each on 16 vCPUs (AMD EPYC).", "r²SCAN+rVV10 single point on a slab in our DFT code, with a search for lower electronic states, 2 runs (64 to 66 atoms): 130 to 197 s each on 16 vCPUs (AMD EPYC).", "optB88-vdW single point on a slab in our DFT code, with a search for lower electronic states, 2 runs (64 to 66 atoms): 32 to 65 s each on 16 vCPUs (AMD EPYC).", "RPBE single point on a slab in our DFT code, with a search for lower electronic states, 2 runs (64 to 66 atoms): 24 to 60 s each on 16 vCPUs (AMD EPYC).", "searches for saddles and their ends with a learned potential, and not DFT (66 atoms): 10 s on one shared H100.", "rev-vdW-DF2 force constants of an adsorbate by finite differences in our DFT code (66 atoms): 132 s on 16 vCPUs (AMD EPYC)."]}